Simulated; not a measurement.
{"formula": "CuGe2SiAs4", "space_group": "Fmm2", "property": "optical response and colour of a metal", "method": {"name": "r²SCAN", "program": "dft", "known_error": "In our tests on 21 metals, its reflectance near 633 nm missed the measured one by 4 percentage points in the median, but by 19 to 28 in copper, TiN and AuAl₂, and in an earlier test by 38 in VN."}, "notes": ["The spectrum is that of independent particles, without local fields or spin–orbit coupling. The free electrons' damping isn't calculated, but taken as 0.1 eV. The transitions between bands are smeared by 0.1 eV, and their lifetimes, which would smooth peaks and dips, are left out.", "A reflectance is a flat surface's at normal incidence, and the colour is that of its mirror reflection in daylight. They and ε are means over polarisations. The film is free-standing and has that mean ε, and the sunlight is AM1.5G. The sphere is far smaller than the wavelength, and a value for a range is a mean over photon energy.", "The lowest plasmon is taken as the first energy at which ε₁ rises through zero with an ε₂ under 2, or under 5 if that zero is sharp. The strongest peak of energy loss can lie far higher. Over 8 eV ε₁ often grazes zero, so the plasmon can be many eV wide, and another zero could have counted. Its energy hasn't been tested against measurement."], "values": {"unscreened_plasma_energy_of_free_electrons_eV": 3.6, "least_unscreened_plasma_energy_over_polarisations_eV": 2.27, "polarisation_of_plasmon_and_onset": "along b", "lowest_plasmon_eV": 17.11, "interband_onset_eV": null, "reflectance_percent": {"450 nm": 43, "550 nm": 41, "633 nm": 38, "650 nm": 38}, "permittivity_at_633_nm": {"ε1": 12, "ε2": 9.8}, "interband_ε2": {"0.5 eV": 5.3, "0.75 eV": 3.4, "1 eV": 5.7, "1.25 eV": 7.6, "1.5 eV": 7.3, "2 eV": 9.8, "3 eV": 15, "5 eV": 12}, "colour_CIELAB": {"L*": 70, "a*": -2, "b*": -3, "C*": 4}, "sunlight_absorbed_by_an_opaque_piece_percent": 59, "daylight_through_a_10_nm_film_percent": 32, "width_of_hyperbolic_range_eV": 0.39, "absorption_of_a_small_sphere_in_water_um2_per_um3": {"400 to 700 nm": 8.9, "700 to 1350 nm": 5.8}, "mean_interband_ε2_from_800_to_2500_nm": 5.8}, "structure": {"cell": {"a": 7.872, "b": 8.383, "c": 10.699}, "sites": [["Cu", "4a", 0, 0, 0], ["Ge", "8b", 0.25, 0.25, 0.2466], ["Si", "4a", 0, 0, 0.5006], ["As", "8c", 0, 0.2501, 0.8896], ["As", "8d", 0.2488, 0, 0.1225]], "relaxed_in": "r²SCAN", "starting_structure": "a calculated one from the Alexandria database"}, "ground_state": {"method": "r²SCAN", "program": "dft", "energy_above_hull_meV_per_atom": 73, "magnetic_order": "none"}, "notes_on_the_results": {"notes": ["The free electrons' plasma energy is 3.60 eV (2.6 along a, 5.2 along b and 2.3 along c). The plasmon is given for light polarised along b, where the crystal conducts best. That polarisation's ε₁ first rises through zero at 1.25 eV, but with an ε₂ of 6.0 that is too damped to count as a plasmon. The lowest zero that is sharp, or has little loss, is the plasmon at 17.11 eV.", "Up to 8 eV, the mean ε₂ of the transitions between bands has a local peak of 15 at 3.0 eV. For light polarised along b, the ε₂ of the transitions between bands is already over 1 at 0.3 eV, the lowest energy that is looked at, so no onset is given. A clear window, in which it stays under 1 just above the plasmon, is looked for only where the plasmon lies under 5 eV.", "At 633 nm, depending on the polarisation, it reflects 38% along a, 40% along b and 37% along c, a contrast of 3 points.", "Between 0.5 and 5 eV, a small sphere of it in water absorbs with its most prominent peak at 1.20 eV, where its cross-section for each volume is 9.3 μm² per μm³ and ε is −2.1 + 6.1i for the polarisation that absorbs most. By 5 eV that cross-section has risen further, to 44. The sphere's plasmon needs ε₁ near −3.5 and a small ε₂.", "From 0.70 eV to 1.09 eV the crystal is hyperbolic: ε₁ is negative for one polarisation and positive for another, and in both larger in size than ε₂. The loss matters least at 0.81 eV, where ε is 7.4 + 3.4i along a, −23 + 10i along b and 9.1 + 4.7i along c. Its lower end is set by the positive ε₁, and just beyond it ε is 5.0 + 5.5i along c. Its upper end is set by the negative ε₁, and just beyond it ε is −6.7 + 7.0i along b."]}, "run_times": {"this_property": ["r²SCAN single point with independent-particle optics (8 atoms, 400 k-points, 200-point k-mesh for the optics, 108 bands, k·p interpolation between the k-points): 96 s on 4 vCPUs (AMD EPYC)."]}}